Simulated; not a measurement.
{"formula": "Nb2Ru3In2", "space_group": "R-3m", "property": "Bader charges", "method": {"name": "r²SCAN, with Bader's analysis of the density", "program": "our DFT code", "known_error": "In our tests on over 100 crystals, our DFT code's and VASP's mean charges of an element differed by 0.01 e in the median, and by about 0.3 e at most, in perchlorates, where our DFT code's match a calculation with all the electrons."}, "notes": ["Sites are numbered by element in the order of the structure's list, and are given only where an element's atoms differ by 0.05 e or more.", "A Bader charge is not an oxidation state: in a salt it's usually smaller, and in an alloy it also counts how the atoms share the space.", "Our own script averages the atoms' charges, and gives any maximum of the density on a bond between two like atoms of a non-metal or metalloid to those atoms.", "Electrons between the atoms, as in an electride, count as an atom's unless the density has a maximum there."], "structure": {"cell": {"a": 4.465, "c": 21.676}, "sites": [["Nb", "6c", 0, 0, 0.3795], ["Ru", "3a", 0, 0, 0], ["Ru", "6c", 0, 0, 0.2618], ["In", "6c", 0, 0, 0.1298]], "relaxed_in": "r²SCAN", "starting_structure": "a calculated one from the Alexandria database"}, "values": {"mean_charges_e": {"Nb": 1.24, "Ru": -1.0, "In": 0.26}, "charges_of_unlike_sites_e": {"Ru1": -0.69, "Ru2": -1.15}, "mean_basin_volumes_Å3": {"Nb": 13.9, "Ru": 18.9, "In": 20.0}}, "ground_state": {"method": "r²SCAN", "program": "our DFT code", "energy_above_hull_meV_per_atom": 56, "magnetic_order": "none"}, "run_times": {"this_property": ["Our DFT code, r²SCAN single point with Bader charges (7 atoms, 864 k-points): 21 s on 4 vCPUs (AMD EPYC)."]}}